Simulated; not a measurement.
{"formula": "Mn2Co2NiPtGa2", "space_group": "P-4m2", "property": "orbital make-up of the electronic states", "method": {"name": "r²SCAN, with Löwdin's projections of the states", "program": "our DFT code", "known_error": "In our tests on 61 crystals, our DFT code and VASP agreed within 0.05 eV on a centre and 1 point on a share nine times in ten, but another choice of orbitals often changes a share by 10 to 60% of itself, and typically moves a centre by 0.1 eV, or by 0.3 for an early metal's d and 0.7 for a metal's p."}, "notes": ["Our DFT code projects the states on free atoms' orbitals, made orthogonal by Löwdin's method, and our own script averages over energy, so counts and shares are approximate.", "A shell's centre is the mean energy of the middle 80% of its filled states, over all its element's atoms, and its marks are the means around their 10% and 90% points. Its count includes its share of the bonds, so a formally empty shell has one too.", "Energies are from the Fermi level, and states are counted down to −12 eV, or −17 for Ga 4s and Ga 4p. A shell may have gaps between its marks, so its centre is a mean and needn't be a level. Weight in a distant band can pull a mark far out, and the centre too.", "Densities of states are of both spins, and are converged to about 5%, except beside narrow peaks and in dips. Those at the Fermi level are averaged over about 0.1 eV, so beside a steep edge they take in its tail.", "The rest of the states lies in shells that aren't named, such as most elements' outer s, or in no orbital, as between the atoms. Most metals' empty p shells aren't projected on, so their neighbours' counts and shares take in part of that weight.", "These states are calculated without spin–orbit coupling, which would split Pt 5d.", "The remaining notes are on the crystal's structure and ground state.", "r²SCAN can give a metal moments that are too large, or that the real one lacks, and can choose the wrong order."], "structure": {"cell": {"a": 4.132, "c": 5.908}, "sites": [["Mn", "2g", 0, 0.5, 0.2384], ["Co", "1a", 0, 0, 0], ["Co", "1c", 0.5, 0.5, 0.5], ["Ni", "1b", 0.5, 0.5, 0], ["Pt", "1d", 0, 0, 0.5], ["Ga", "2g", 0, 0.5, 0.7613]], "relaxed_in": "r²SCAN", "starting_structure": "a calculated one from the Open Quantum Materials Database"}, "values": {"filled_shells": {"Mn 3d": {"electrons_per_atom": 5.7, "centre_eV": -2.53, "lower_mark_eV": -4.7, "upper_mark_eV": -0.9}, "Co 3d": {"electrons_per_atom": 7.9, "centre_eV": -1.93, "lower_mark_eV": -4.0, "upper_mark_eV": -0.8}, "Ni 3d": {"electrons_per_atom": 8.8, "centre_eV": -2.31, "lower_mark_eV": -3.8, "upper_mark_eV": -1.2}, "Pt 5d": {"electrons_per_atom": 9.0, "centre_eV": -4.17, "lower_mark_eV": -5.9, "upper_mark_eV": -1.7}, "Ga 4s": {"electrons_per_atom": 1.3, "centre_eV": -7.64, "lower_mark_eV": -9.6, "upper_mark_eV": -2.8}, "Ga 4p": {"electrons_per_atom": 2.7, "centre_eV": -3.97, "lower_mark_eV": -6.7, "upper_mark_eV": -1.0}}, "states_at_the_fermi_level_per_eV_per_atom": 0.26, "mean_states_per_eV_per_atom_in_ranges_from_the_fermi_level": {"−1.5 to 0 eV": 1.03, "−0.3 to 0 eV": 0.32, "0 to 0.3 eV": 0.22, "0 to 1.5 eV": 0.34}, "shares_at_the_fermi_level_percent": {"Mn 3d": 25, "Co 3d": 24, "Ga 4p": 19, "Ni 3d": 8, "Pt 5d": 7, "Ga 4s": 3, "the rest": 14}, "states_at_the_fermi_level_per_eV_per_atom_of_its_element": {"Mn 3d": 0.26, "Co 3d": 0.25, "Ni 3d": 0.16, "Pt 5d": 0.15, "Ga 4s": 0.033, "Ga 4p": 0.2}}, "ground_state": {"method": "r²SCAN", "program": "our DFT code", "energy_above_hull_meV_per_atom": 0, "magnetic_order": "ferromagnetic"}, "notes_on_the_results": {"notes": ["Within 1.5 eV of the Fermi level the density of states, per eV and atom and averaged over about 0.1 eV, is highest (1.81) at −1.20 eV. It stays above half of that from −2.68 to −0.68 eV, which reaches beyond those 1.5 eV. Within 1.5 eV of the Fermi level it is lowest (0.16) at +0.45 eV."]}, "run_times": {"this_property": ["Our DFT code, r²SCAN single point with density of states (8 atoms, 486 k-points, 2,816-point k-mesh for the density of states, spin-polarised): 51 s on 16 vCPUs (AMD EPYC)."]}}